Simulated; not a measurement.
{"formula": "Ba2Cu2HfSe5", "space_group": "C2/m", "property": "spin–orbit splittings at the band edges", "method": {"name": "r²SCAN with spin–orbit coupling", "program": "dft", "known_error": "In our tests on 11 semiconductors with no atom heavier than tellurium, r²SCAN's split-off energies were typically 5% under the measured ones (in Carrier and Wei, arXiv:cond-mat/0403409), while its gaps are usually too narrow, and its spin splittings have had only one test against measurement (Sakano et al., arXiv:1205.3005)."}, "notes": ["The bands, and so the gap, were made self-consistent with spin–orbit coupling, with no atom moved.", "The crystal has an inversion, which with time reversal keeps every level twofold, so no band's spins are split.", "Coordinates of k are in the reciprocal axes of the conventional cell.", "The remaining notes are on the crystal's structure and ground state.", "r²SCAN+rVV10 puts Cu's and Ag's filled d levels too high, so such a compound's gap is typically 0.6 to 1.1 eV too narrow, and can close."], "caution": "Some of these results are doubtful; see the notes after them.", "structure": {"cell": {"a": 14.04, "b": 4.093, "c": 9.504, "beta": 115.76}, "sites": [["Ba", "4i", 0.1759, 0, 0.7024], ["Cu", "4i", 0.4499, 0, 0.7147], ["Hf", "2a", 0, 0, 0], ["Se", "2d", 0, 0.5, 0.5], ["Se", "4i", 0.1454, 0, 0.2996], ["Se", "4i", 0.3864, 0, 0.0511]], "relaxed_in": "r²SCAN+rVV10", "starting_structure": "a calculated one, made by putting other elements into a structure from the Materials Project or the Crystallography Open Database and relaxing it with the learned potential PET-OMat"}, "values": {"r²SCAN_gap_without_the_coupling_eV": 0.23, "r²SCAN_gap_with_the_coupling_eV": 0.2, "valence_top_at": "Γ", "conduction_bottom_at": "zone-boundary point k = (1, 0, 0)", "valence_spin_splitting_meV": 0, "valence_spin_splitting_coefficient_α_eV_Å": 0, "conduction_spin_splitting_meV": 0, "conduction_spin_splitting_coefficient_α_eV_Å": 0}, "ground_state": {"method": "r²SCAN+rVV10", "program": "dft", "energy_above_hull_meV_per_atom": 0, "magnetic_order": "none"}, "notes_on_the_results": {"notes": ["Without the coupling, the valence edge at Γ has three levels within 343 meV. With it, the second pair of levels there lies 132 meV lower than the first, and the third 414 meV lower. The closest fit to one threefold level has a split-off energy of 202 meV. That doesn't count as a value, since levels so far apart may be unrelated, and fit by chance.", "Without the coupling, the conduction edge isn't a threefold level that lies clear of the other bands, so it gets no split-off energy."]}, "run_times": {"this_property": ["r²SCAN single point, 2 runs (10 atoms): 14 s (48 k-points) and 39 s (189 k-points) on 4 vCPUs (AMD EPYC).", "r²SCAN single point with band energies (10 atoms, 108 k-points, bands at 141 k-points): 28 s on 16 vCPUs (AMD EPYC).", "r²SCAN single point with band energies (10 atoms, 108 k-points, bands at 10 k-points): 16 s on 4 vCPUs (AMD EPYC).", "r²SCAN+SOC single point with band energies (10 atoms, 81 k-points, with a search for the band edges over many further k-points): 24 s on 16 vCPUs (AMD EPYC).", "Together these used 18 vCPU-minutes."]}}